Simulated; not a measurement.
{"pair": "Cr–Se", "atomic_numbers": [24, 34], "series": ["Short-range repulsion between Cr and another atom", "Short-range repulsion between Se and another atom"], "about": "The energy of two neutral atoms as they're pushed together, over that of the separate atoms in the same method. It sets how an ion scatters and slows in plasma etching, sputtering and implantation. Each value is that of the lowest electronic state found with the nuclei at rest. A real collision can be too fast to stay in that state, and can eject electrons, and in a solid the neighbours change the last few eV.", "method": "All-electron calculations in PySCF, spin-unrestricted, with scalar relativity (spin-free X2C), Gaussian nuclei, density fitting and no spin–orbit coupling. The basis is Dyall's uncontracted all-electron triple-zeta one, to which we added even-tempered diffuse functions, and d and f functions in its gaps. It has no counterpoise correction. Of the functionals, r²SCAN is the main one, and only ωB97M-V has a term for dispersion.", "search": "At each distance r²SCAN searched the spins and the numbers of filled σ, π, δ and φ orbitals, in the like double-zeta basis, with real orbitals and the symmetry C2v. It moved one electron at a time, tried the neighbouring distances' configurations and orbitals, and tried opposite spins on the two atoms. The other methods ranked up to twelve of its configurations within 2 eV of its lowest, in that basis. Its own lowest few and each of theirs were then run in the triple-zeta basis, where each method gives its lowest. They all start from r²SCAN's orbitals, so they can miss a state that it puts higher or lacks, as where Hartree–Fock would part the two spins further, or slide into another of the same symmetry. No solution's stability was tested, so one may be a saddle point, and too high. For each free atom, up to eight within 2 eV were run in every method. A d-block atom was also run from every high-spin filling of its s and d orbitals, and of their hybrids. Under about 100 eV, Hartree–Fock then made a like search of its own for the pair, and gives the lower of its two results. MP2 and CCSD(T) weren't run on that search's states.", "correlated_methods": "CCSD(T) is unrestricted MP2 in the triple-zeta basis, plus the difference between CCSD(T) and MP2 in the double-zeta one, without its highest empty orbitals. For the pair it's the lowest over the configurations that are lowest in r²SCAN, ωB97M-V or MP2. A run with an amplitude over 0.6 has broken down, and isn't counted, for the pair or for an atom. CCSD(T) also needs the same Hartree–Fock determinant in both bases. So under 100 eV it isn't given where a jump in the difference between their MP2 correlation energies suggests otherwise, as at about 0.2% of points. MP2 and CCSD(T) correlate the outer 30 of the 58 electrons, and are given only at distances where a gap still lies between those and the rest. In MP2 tests of four heavy pairs that freeze shallow shells, that raised the repulsion by up to 4% at 20 to 110 eV, and by up to 16% at a few eV.", "formulas": "ZBL, Kr–C and Molière aren't calculations of this pair. They're the general screened Coulomb formulas that simulators of sputtering and implantation use, with the last two on Firsov's screening length, as in SDTrimSP's manual (Mutzke et al., report IPP 2019-02).", "numerical_checks": "A sample of 89 pairs was searched again, about twice as widely. Atoms with open d shells are the hardest to search, and there is one such atom in 39 of those pairs, and two in 14. Of the sample's 1845 distances, the second search was over 0.05 eV lower at 5 (at worst by 0.08 eV, for Mg–La at 2.2 Å, or 4% of its energy of 2.11 eV), and the first at 4 (at worst by 0.12 eV, for Br–Zr at 2 Å, or 7.1% of its energy of -1.67 eV). At 24 test geometries of 12 pairs, a much finer grid, exact integrals on the same density, and dropping fewer nearly dependent functions each moved r²SCAN's repulsion by at most 0.004 eV, and at most 0.7%.", "lab_check": "This sort of pair hasn't been checked against measurements, which we have only for pairs of noble gases. Pairs of noble gases missed our check against 26 curves of 14 pairs, which were fitted to the scattering of fast beams between 1954 and 1974, and mostly come from one review (Leonas, Sov. Phys. Usp. 15, 266 (1973)). At the middles of those curves, from 0.4 to 78 eV, r²SCAN's closest approach is off by a mean 5.4% (the mark was 5%, the signed mean is +3.7% and the worst 13%), CCSD(T)'s by 5.4% and the ZBL formula's by 9.7%. In its changes between pairs, of a mean 0.61 Å, r²SCAN is off by 21% (the mark was a third), with the right sign in 219 of the 222 over 0.1 Å.", "doubts": ["Some of these results are doubtful; see the notes after them."], "free_atoms_in_r²SCAN": {"Cr": {"spin": 6, "highest_filled_level_eV": -3.82}, "Se": {"spin": 2, "highest_filled_level_eV": -5.98}}, "energies_eV": [{"distance_Å": 0.25, "r²SCAN": 8641.1, "LDA": 8620.7, "PBE0": 8636.8, "ωB97M-V": 8640.9, "Hartree–Fock": 8650.8, "ZBL": 8751.1, "Kr–C": 8733.5, "Molière": 8697.1}, {"distance_Å": 0.3, "r²SCAN": 5639.2, "LDA": 5621.9, "PBE0": 5635.4, "ωB97M-V": 5639.0, "Hartree–Fock": 5646.6, "ZBL": 5692.9, "Kr–C": 5732.2, "Molière": 5896.9}, {"distance_Å": 0.35, "r²SCAN": 3899.9, "LDA": 3884.9, "PBE0": 3897.4, "ωB97M-V": 3900.0, "Hartree–Fock": 3909.5, "ZBL": 3864.2, "Kr–C": 3916.8, "Molière": 4185.1}, {"distance_Å": 0.4, "r²SCAN": 2661.0, "LDA": 2649.5, "PBE0": 2658.7, "ωB97M-V": 2660.9, "Hartree–Fock": 2666.3, "MP2": 2661.7, "CCSD(T)": 2662.2, "ZBL": 2711.5, "Kr–C": 2759.6, "Molière": 3067.9}, {"distance_Å": 0.45, "r²SCAN": 1851.1, "LDA": 1841.8, "PBE0": 1849.5, "ωB97M-V": 1851.1, "Hartree–Fock": 1855.0, "MP2": 1850.6, "CCSD(T)": 1851.1, "ZBL": 1954.3, "Kr–C": 1992.5, "Molière": 2302.3}, {"distance_Å": 0.5, "r²SCAN": 1328.4, "LDA": 1320.7, "PBE0": 1327.2, "ωB97M-V": 1328.5, "Hartree–Fock": 1332.0, "MP2": 1327.6, "CCSD(T)": 1328.2, "ZBL": 1439.7, "Kr–C": 1468.2, "Molière": 1758.1}, {"distance_Å": 0.6, "r²SCAN": 746.0, "LDA": 740.0, "PBE0": 745.5, "ωB97M-V": 746.3, "Hartree–Fock": 750.7, "MP2": 745.1, "CCSD(T)": 745.9, "ZBL": 822.8, "Kr–C": 837.3, "Molière": 1063.5}, {"distance_Å": 0.7, "r²SCAN": 453.0, "LDA": 447.7, "PBE0": 453.1, "ωB97M-V": 453.7, "Hartree–Fock": 459.5, "MP2": 452.1, "CCSD(T)": 453.3, "ZBL": 495.4, "Kr–C": 502.6, "Molière": 665.2}, {"distance_Å": 0.8, "r²SCAN": 281.5, "LDA": 276.8, "PBE0": 281.7, "ωB97M-V": 282.2, "Hartree–Fock": 289.1, "MP2": 280.2, "CCSD(T)": 282.1, "ZBL": 310.0, "Kr–C": 313.7, "Molière": 425.7}, {"distance_Å": 0.9, "r²SCAN": 175.2, "LDA": 170.9, "PBE0": 175.5, "ωB97M-V": 175.7, "Hartree–Fock": 182.7, "MP2": 173.5, "CCSD(T)": 175.6, "ZBL": 199.9, "Kr–C": 201.7, "Molière": 277.0}, {"distance_Å": 1.0, "r²SCAN": 109.6, "LDA": 105.4, "PBE0": 110.1, "ωB97M-V": 110.2, "Hartree–Fock": 115.8, "MP2": 107.0, "CCSD(T)": 109.7, "ZBL": 132.1, "Kr–C": 132.6, "Molière": 182.5}, {"distance_Å": 1.1, "r²SCAN": 69.06, "LDA": 66.04, "PBE0": 69.44, "ωB97M-V": 69.74, "Hartree–Fock": 73.17, "MP2": 68.52, "CCSD(T)": 69.3, "ZBL": 89.1, "Kr–C": 88.75, "Molière": 121.5}, {"distance_Å": 1.2, "r²SCAN": 43.63, "LDA": 41.27, "PBE0": 44.01, "ωB97M-V": 44.25, "Hartree–Fock": 47.48, "MP2": 43.3, "CCSD(T)": 43.88, "ZBL": 61.21, "Kr–C": 60.2, "Molière": 81.56}, {"distance_Å": 1.3, "r²SCAN": 27.6, "LDA": 24.66, "PBE0": 27.73, "ωB97M-V": 27.54, "Hartree–Fock": 31.53, "MP2": 26.76, "CCSD(T)": 27.4, "ZBL": 42.75, "Kr–C": 41.28, "Molière": 55.14}, {"distance_Å": 1.4, "r²SCAN": 16.72, "LDA": 14.02, "PBE0": 16.87, "ωB97M-V": 16.64, "Hartree–Fock": 21.23, "MP2": 15.97, "CCSD(T)": 16.49, "ZBL": 30.3, "Kr–C": 28.55, "Molière": 37.49}, {"distance_Å": 1.5, "r²SCAN": 9.468, "LDA": 7.147, "PBE0": 9.823, "ωB97M-V": 9.554, "Hartree–Fock": 14.16, "MP2": 9.056, "CCSD(T)": 9.411, "ZBL": 21.78, "Kr–C": 19.88, "Molière": 25.63}, {"distance_Å": 1.6, "r²SCAN": 4.658, "LDA": 2.746, "PBE0": 5.064, "ωB97M-V": 4.976, "Hartree–Fock": 8.947, "MP2": 4.655, "CCSD(T)": 4.82, "ZBL": 15.85, "Kr–C": 13.93, "Molière": 17.59}, {"distance_Å": 1.8, "r²SCAN": -0.5, "LDA": -1.945, "PBE0": -0.13, "ωB97M-V": -0.054, "Hartree–Fock": 3.074, "MP2": -0.103, "CCSD(T)": -0.23, "ZBL": 8.694, "Kr–C": 6.927, "Molière": 8.388}, {"distance_Å": 2.0, "r²SCAN": -2.429, "LDA": -3.616, "PBE0": -2.106, "ωB97M-V": -2.045, "Hartree–Fock": 0.455, "MP2": -1.793, "CCSD(T)": -2.162, "ZBL": 4.957, "Kr–C": 3.494, "Molière": 4.049}], "closest_approach": {"about": "The turning point of a head-on collision with that energy in the centre-of-mass frame, by interpolating each method's energies.", "values": [{"energy_eV": 1, "distance_Å": {"r²SCAN": 1.719, "LDA": 1.655, "PBE0": 1.737, "ωB97M-V": 1.74, "Hartree–Fock": 1.929, "MP2": 1.732, "CCSD(T)": 1.731, "ZBL": 2.634, "Kr–C": 2.374, "Molière": 2.392}, "formulas'_errors_in_%_of_r²SCAN's_distance": {"ZBL": 53.2, "Kr–C": 38.1, "Molière": 39.1}, "of_the_methods_but_Hartree–Fock": {"spread_in_%_of_r²SCAN's_distance": 4.9, "against_ZBL": "all stop the atoms closer together"}}, {"energy_eV": 3, "distance_Å": {"r²SCAN": 1.647, "LDA": 1.593, "PBE0": 1.659, "ωB97M-V": 1.659, "Hartree–Fock": 1.804, "MP2": 1.651, "CCSD(T)": 1.653, "ZBL": 2.189, "Kr–C": 2.045, "Molière": 2.083}, "formulas'_errors_in_%_of_r²SCAN's_distance": {"ZBL": 32.9, "Kr–C": 24.2, "Molière": 26.5}, "of_the_methods_but_Hartree–Fock": {"spread_in_%_of_r²SCAN's_distance": 4.0, "against_ZBL": "all stop the atoms closer together"}}, {"energy_eV": 10, "distance_Å": {"r²SCAN": 1.491, "LDA": 1.453, "PBE0": 1.497, "ωB97M-V": 1.492, "Hartree–Fock": 1.577, "MP2": 1.483, "CCSD(T)": 1.49, "ZBL": 1.752, "Kr–C": 1.694, "Molière": 1.752}, "formulas'_errors_in_%_of_r²SCAN's_distance": {"ZBL": 17.5, "Kr–C": 13.6, "Molière": 17.5}, "of_the_methods_but_Hartree–Fock": {"spread_in_%_of_r²SCAN's_distance": 2.9, "against_ZBL": "all stop the atoms closer together"}}, {"energy_eV": 30, "distance_Å": {"r²SCAN": 1.282, "LDA": 1.263, "PBE0": 1.283, "ωB97M-V": 1.282, "Hartree–Fock": 1.312, "MP2": 1.277, "CCSD(T)": 1.281, "ZBL": 1.403, "Kr–C": 1.386, "Molière": 1.458}, "formulas'_errors_in_%_of_r²SCAN's_distance": {"ZBL": 9.4, "Kr–C": 8.1, "Molière": 13.7}, "of_the_methods_but_Hartree–Fock": {"spread_in_%_of_r²SCAN's_distance": 1.6, "against_ZBL": "all stop the atoms closer together"}}, {"energy_eV": 100, "distance_Å": {"r²SCAN": 1.02, "LDA": 1.011, "PBE0": 1.021, "ωB97M-V": 1.021, "Hartree–Fock": 1.032, "MP2": 1.015, "CCSD(T)": 1.02, "ZBL": 1.07, "Kr–C": 1.07, "Molière": 1.149}, "formulas'_errors_in_%_of_r²SCAN's_distance": {"ZBL": 4.9, "Kr–C": 4.9, "Molière": 12.6}, "of_the_methods_but_Hartree–Fock": {"spread_in_%_of_r²SCAN's_distance": 1.0, "against_ZBL": "all stop the atoms closer together"}}, {"energy_eV": 300, "distance_Å": {"r²SCAN": 0.787, "LDA": 0.783, "PBE0": 0.787, "ωB97M-V": 0.787, "Hartree–Fock": 0.792, "MP2": 0.786, "CCSD(T)": 0.787, "ZBL": 0.807, "Kr–C": 0.81, "Molière": 0.881}, "formulas'_errors_in_%_of_r²SCAN's_distance": {"ZBL": 2.6, "Kr–C": 3.0, "Molière": 12.0}, "of_the_methods_but_Hartree–Fock": {"spread_in_%_of_r²SCAN's_distance": 0.5, "against_ZBL": "all stop the atoms closer together"}}, {"energy_eV": 1000, "distance_Å": {"r²SCAN": 0.547, "LDA": 0.546, "PBE0": 0.547, "ωB97M-V": 0.547, "Hartree–Fock": 0.548, "MP2": 0.547, "CCSD(T)": 0.547, "ZBL": 0.564, "Kr–C": 0.567, "Molière": 0.613}, "formulas'_errors_in_%_of_r²SCAN's_distance": {"ZBL": 3.1, "Kr–C": 3.7, "Molière": 12.0}, "of_the_methods_but_Hartree–Fock": {"spread_in_%_of_r²SCAN's_distance": 0.2, "against_ZBL": "all stop the atoms closer together"}}, {"energy_eV": 3000, "distance_Å": {"r²SCAN": 0.3842, "LDA": 0.3836, "PBE0": 0.3841, "ωB97M-V": 0.3842, "Hartree–Fock": 0.3844, "ZBL": 0.3853, "Kr–C": 0.3877, "Molière": 0.4038}, "formulas'_errors_in_%_of_r²SCAN's_distance": {"ZBL": 0.3, "Kr–C": 0.9, "Molière": 5.1}, "of_the_methods_but_Hartree–Fock": {"spread_in_%_of_r²SCAN's_distance": 0.1, "against_ZBL": "all stop the atoms closer together"}}]}, "momentum_transfer_cross_section": {"about": "The classical scattering integral of 1 − cos θ over the impact area, at that energy in the centre-of-mass frame, by our own quadrature. A calculated curve counts only where it's positive, so the pair's attraction is left out. The nuclear stopping is the energy that the moving atom loses to one at rest, integrated over the impact area, and so is that area times half its loss in a head-on collision. It's for the elements' mean masses, and leaves out electronic stopping.", "values": [{"energy_eV": 100, "area_Å²": {"r²SCAN": 3.82, "LDA": 3.75, "PBE0": 3.82, "ωB97M-V": 3.83, "Hartree–Fock": 3.89, "MP2": 3.79, "CCSD(T)": 3.82, "ZBL": 4.25, "Kr–C": 4.23, "Molière": 4.81}, "formulas'_errors_in_%_of_r²SCAN's_area": {"ZBL": 11.3, "Kr–C": 10.9, "Molière": 26.0}, "nuclear_stopping": {"Cr on Se": {"energy_in_the_laboratory_eV": 166, "eV_Å²": {"r²SCAN": 303.0, "ZBL": 337.0}}, "Se on Cr": {"energy_in_the_laboratory_eV": 252, "eV_Å²": {"r²SCAN": 460.0, "ZBL": 512.0}}}}, {"energy_eV": 300, "area_Å²": {"r²SCAN": 2.35, "LDA": 2.33, "PBE0": 2.35, "ωB97M-V": 2.36, "Hartree–Fock": 2.39, "MP2": 2.34, "CCSD(T)": 2.35, "ZBL": 2.49, "Kr–C": 2.51, "Molière": 2.94}, "formulas'_errors_in_%_of_r²SCAN's_area": {"ZBL": 5.9, "Kr–C": 6.6, "Molière": 25.2}, "nuclear_stopping": {"Cr on Se": {"energy_in_the_laboratory_eV": 498, "eV_Å²": {"r²SCAN": 560.0, "ZBL": 593.0}}, "Se on Cr": {"energy_in_the_laboratory_eV": 756, "eV_Å²": {"r²SCAN": 851.0, "ZBL": 901.0}}}}, {"energy_eV": 1000, "area_Å²": {"r²SCAN": 1.21, "LDA": 1.2, "PBE0": 1.21, "ωB97M-V": 1.21, "Hartree–Fock": 1.21, "MP2": 1.2, "CCSD(T)": 1.21, "ZBL": 1.27, "Kr–C": 1.28, "Molière": 1.52}, "formulas'_errors_in_%_of_r²SCAN's_area": {"ZBL": 5.2, "Kr–C": 6.4, "Molière": 25.9}, "nuclear_stopping": {"Cr on Se": {"energy_in_the_laboratory_eV": 1658, "eV_Å²": {"r²SCAN": 957.0, "ZBL": 1010.0}}, "Se on Cr": {"energy_in_the_laboratory_eV": 2519, "eV_Å²": {"r²SCAN": 1450.0, "ZBL": 1530.0}}}}, {"energy_eV": 3000, "area_Å²": {"r²SCAN": 0.601, "LDA": 0.599, "PBE0": 0.6, "ωB97M-V": 0.601, "Hartree–Fock": 0.601, "ZBL": 0.622, "Kr–C": 0.63, "Molière": 0.713}, "formulas'_errors_in_%_of_r²SCAN's_area": {"ZBL": 3.5, "Kr–C": 4.9, "Molière": 18.6}, "nuclear_stopping": {"Cr on Se": {"energy_in_the_laboratory_eV": 4975, "eV_Å²": {"r²SCAN": 1430.0, "ZBL": 1480.0}}, "Se on Cr": {"energy_in_the_laboratory_eV": 7556, "eV_Å²": {"r²SCAN": 2170.0, "ZBL": 2250.0}}}}]}, "electronic_states": {"about": "In r²SCAN. The screening is the energy as a share of the bare nuclei's repulsion. The spin is the excess of electrons with one spin over those with the other, or 2S. Where S² is well over S(S + 1), the determinant mixes several spin states, and its spin needn't be the true ground state's. Other methods' spins are given where their lowest configuration's differs. A dipole is positive if the second atom's end is. The next configuration's energy is over the lowest's, and is given only where one that was run lies within 1 eV. It has to differ in its numbers of σ, π, δ or φ electrons, or of doubly filled orbitals.", "values": [{"distance_Å": 0.25, "screening": 0.184, "electrons": "24 σ, 24 π, 10 δ", "spin": 2, "S²": 2.01, "highest_filled_level_eV": -3.23, "dipole_D": 0.26, "next_configuration_eV": 0.94, "starts_tried": 17}, {"distance_Å": 0.3, "screening": 0.144, "electrons": "25 σ, 24 π, 9 δ", "spin": 2, "S²": 2.0, "highest_filled_level_eV": -3.56, "dipole_D": 0.64, "starts_tried": 18}, {"distance_Å": 0.35, "screening": 0.116, "electrons": "26 σ, 24 π, 8 δ", "spin": 0, "S²": 0.0, "highest_filled_level_eV": -3.65, "dipole_D": 2.06, "next_configuration_eV": 0.69, "starts_tried": 14}, {"distance_Å": 0.4, "screening": 0.0906, "electrons": "26 σ, 24 π, 8 δ", "spin": 0, "S²": 0.0, "highest_filled_level_eV": -4.75, "dipole_D": -0.05, "starts_tried": 7}, {"distance_Å": 0.45, "screening": 0.0709, "electrons": "26 σ, 24 π, 8 δ", "spin": 0, "S²": 0.0, "highest_filled_level_eV": -4.73, "dipole_D": 0.2, "starts_tried": 5}, {"distance_Å": 0.5, "screening": 0.0565, "electrons": "26 σ, 24 π, 8 δ", "spin": 0, "S²": 0.0, "highest_filled_level_eV": -4.62, "dipole_D": 0.63, "starts_tried": 5}, {"distance_Å": 0.6, "screening": 0.0381, "electrons": "26 σ, 24 π, 8 δ", "spin": 0, "S²": 0.0, "highest_filled_level_eV": -4.38, "dipole_D": 1.59, "starts_tried": 8}, {"distance_Å": 0.7, "screening": 0.027, "electrons": "25 σ, 25 π, 8 δ", "spin": 2, "S²": 2.0, "highest_filled_level_eV": -3.49, "dipole_D": 1.54, "spin_in_other_methods": {"LDA": 0, "PBE0": 0, "ωB97M-V": 0, "MP2": 0, "CCSD(T)": 0}, "next_configuration_eV": 0.14, "starts_tried": 12}, {"distance_Å": 0.8, "screening": 0.0192, "electrons": "25 σ, 25 π, 8 δ", "spin": 2, "S²": 2.0, "highest_filled_level_eV": -4.12, "dipole_D": 1.46, "next_configuration_eV": 0.07, "starts_tried": 12}, {"distance_Å": 0.9, "screening": 0.0134, "electrons": "25 σ, 25 π, 8 δ", "spin": 2, "S²": 2.01, "highest_filled_level_eV": -4.23, "dipole_D": 0.89, "next_configuration_eV": 0.17, "starts_tried": 18}, {"distance_Å": 1.0, "screening": 0.00933, "electrons": "25 σ, 26 π, 7 δ", "spin": 4, "S²": 6.01, "highest_filled_level_eV": -4.4, "dipole_D": -0.3, "spin_in_other_methods": {"LDA": 0, "ωB97M-V": 2, "MP2": 0, "CCSD(T)": 0}, "next_configuration_eV": 0.14, "starts_tried": 28}, {"distance_Å": 1.1, "screening": 0.00647, "electrons": "26 σ, 26 π, 6 δ", "spin": 6, "S²": 12.01, "highest_filled_level_eV": -4.83, "dipole_D": 0.71, "spin_in_other_methods": {"LDA": 0}, "next_configuration_eV": 0.32, "starts_tried": 23}, {"distance_Å": 1.2, "screening": 0.00446, "electrons": "26 σ, 26 π, 6 δ", "spin": 6, "S²": 12.01, "highest_filled_level_eV": -4.59, "dipole_D": -0.06, "spin_in_other_methods": {"LDA": 4}, "next_configuration_eV": 0.48, "starts_tried": 38}, {"distance_Å": 1.3, "screening": 0.00305, "electrons": "28 σ, 24 π, 6 δ", "spin": 2, "S²": 2.03, "highest_filled_level_eV": -4.14, "dipole_D": -0.22, "spin_in_other_methods": {"Hartree–Fock": 6}, "next_configuration_eV": 0.1, "starts_tried": 42}, {"distance_Å": 1.4, "screening": 0.00199, "electrons": "28 σ, 24 π, 6 δ", "spin": 2, "S²": 2.04, "highest_filled_level_eV": -4.07, "dipole_D": -0.82, "spin_in_other_methods": {"Hartree–Fock": 6}, "next_configuration_eV": 0.01, "starts_tried": 42}, {"distance_Å": 1.5, "screening": 0.00121, "electrons": "27 σ, 25 π, 6 δ", "spin": 4, "S²": 6.05, "highest_filled_level_eV": -3.88, "dipole_D": -1.88, "spin_in_other_methods": {"LDA": 2, "PBE0": 2, "ωB97M-V": 2, "MP2": 2, "CCSD(T)": 2}, "next_configuration_eV": 0.18, "starts_tried": 38}, {"distance_Å": 1.6, "screening": 0.000634, "electrons": "27 σ, 25 π, 6 δ", "spin": 4, "S²": 6.07, "highest_filled_level_eV": -4.0, "dipole_D": -2.38, "spin_in_other_methods": {"LDA": 2, "ωB97M-V": 2, "MP2": 2, "CCSD(T)": 2}, "next_configuration_eV": 0.41, "starts_tried": 31}, {"distance_Å": 1.8, "screening": -7.66e-05, "electrons": "27 σ, 25 π, 6 δ", "spin": 4, "S²": 6.14, "highest_filled_level_eV": -4.31, "dipole_D": -3.33, "next_configuration_eV": 0.87, "starts_tried": 33}, {"distance_Å": 2.0, "screening": -0.000413, "electrons": "27 σ, 25 π, 6 δ", "spin": 4, "S²": 6.3, "highest_filled_level_eV": -4.54, "dipole_D": -4.15, "starts_tried": 32}]}, "convergence_with_the_basis": [{"distance_Å": 0.4, "r²SCAN_eV": {"double_zeta": 2687.3, "triple_zeta": 2661.0, "quadruple_zeta": 2659.1}, "triple_over_quadruple_in_%": 0.1}, {"distance_Å": 0.8, "r²SCAN_eV": {"double_zeta": 284.9, "triple_zeta": 281.5, "quadruple_zeta": 280.8}, "triple_over_quadruple_in_%": 0.2}, {"distance_Å": 1.3, "r²SCAN_eV": {"double_zeta": 27.69, "triple_zeta": 27.6, "quadruple_zeta": 27.57}, "triple_over_quadruple_in_%": 0.1}, {"distance_Å": 1.6, "r²SCAN_eV": {"double_zeta": 4.58, "triple_zeta": 4.658, "quadruple_zeta": 4.643}, "triple_over_quadruple_in_%": 0.3}], "against_VASP": {"about": "How close VASP's PAW files can come. These are other runs than those above: r²SCAN without spin and with Fermi smearing of 0.3 eV, for the pair and its atoms, so that both codes treat spin and occupations alike. The values are free energies. VASP had its PBE-made files, a cubic box of 11 Å and the stated cutoff. Its error is against PySCF with all electrons, and includes those of its frozen cores, its overlapping spheres, its cutoff and its box, and that of PySCF's basis. The box's reached 3.5% in tests with Cs, at 3 eV. VASP's error is given as a percentage only where the all-electron repulsion is over 3 eV. A null is a run that didn't converge or finish, as VASP's may not where its spheres overlap far.", "values": [{"distance_Å": 0.9, "all_electrons_eV": 170.2, "VASP_eV": {"Cr and Se at 400 eV": 77.18, "Cr_pv and Se at 400 eV": 103.2, "Cr_sv_GW and Se_sv_GW at 900 eV": 197.8}, "error_in_%": {"Cr and Se at 400 eV": -54.7, "Cr_pv and Se at 400 eV": -39.3, "Cr_sv_GW and Se_sv_GW at 900 eV": 16.2}}, {"distance_Å": 1.0, "all_electrons_eV": 104.6, "VASP_eV": {"Cr and Se at 400 eV": 54.28, "Cr_pv and Se at 400 eV": 65.77, "Cr_sv_GW and Se_sv_GW at 900 eV": 110.1}, "error_in_%": {"Cr and Se at 400 eV": -48.1, "Cr_pv and Se at 400 eV": -37.1, "Cr_sv_GW and Se_sv_GW at 900 eV": 5.2}}, {"distance_Å": 1.1, "all_electrons_eV": 64.62, "VASP_eV": {"Cr and Se at 400 eV": 38.73, "Cr_pv and Se at 400 eV": 43.41, "Cr_sv_GW and Se_sv_GW at 900 eV": 64.54}, "error_in_%": {"Cr and Se at 400 eV": -40.1, "Cr_pv and Se at 400 eV": -32.8, "Cr_sv_GW and Se_sv_GW at 900 eV": -0.1}}, {"distance_Å": 1.2, "all_electrons_eV": 39.69, "VASP_eV": {"Cr and Se at 400 eV": 27.41, "Cr_pv and Se at 400 eV": 29.1, "Cr_sv_GW and Se_sv_GW at 900 eV": 39.06}, "error_in_%": {"Cr and Se at 400 eV": -30.9, "Cr_pv and Se at 400 eV": -26.7, "Cr_sv_GW and Se_sv_GW at 900 eV": -1.6}}, {"distance_Å": 1.3, "all_electrons_eV": 23.26, "VASP_eV": {"Cr and Se at 400 eV": 18.16, "Cr_pv and Se at 400 eV": 18.73, "Cr_sv_GW and Se_sv_GW at 900 eV": 22.99}, "error_in_%": {"Cr and Se at 400 eV": -21.9, "Cr_pv and Se at 400 eV": -19.5, "Cr_sv_GW and Se_sv_GW at 900 eV": -1.2}}, {"distance_Å": 1.4, "all_electrons_eV": 12.51, "VASP_eV": {"Cr and Se at 400 eV": 10.68, "Cr_pv and Se at 400 eV": 10.91, "Cr_sv_GW and Se_sv_GW at 900 eV": 12.43}, "error_in_%": {"Cr and Se at 400 eV": -14.6, "Cr_pv and Se at 400 eV": -12.7, "Cr_sv_GW and Se_sv_GW at 900 eV": -0.6}}, {"distance_Å": 1.5, "all_electrons_eV": 5.497, "VASP_eV": {"Cr and Se at 400 eV": 4.993, "Cr_pv and Se at 400 eV": 5.107, "Cr_sv_GW and Se_sv_GW at 900 eV": 5.486}, "error_in_%": {"Cr and Se at 400 eV": -9.2, "Cr_pv and Se at 400 eV": -7.1, "Cr_sv_GW and Se_sv_GW at 900 eV": -0.2}}, {"distance_Å": 1.6, "all_electrons_eV": 0.968, "VASP_eV": {"Cr and Se at 400 eV": 0.912, "Cr_pv and Se at 400 eV": 0.958, "Cr_sv_GW and Se_sv_GW at 900 eV": 0.971}}, {"distance_Å": 1.8, "all_electrons_eV": -3.628, "VASP_eV": {"Cr and Se at 400 eV": -3.584, "Cr_pv and Se at 400 eV": -3.577, "Cr_sv_GW and Se_sv_GW at 900 eV": -3.617}}, {"distance_Å": 2.0, "all_electrons_eV": -5.052, "VASP_eV": {"Cr and Se at 400 eV": -5.053, "Cr_pv and Se at 400 eV": -5.011, "Cr_sv_GW and Se_sv_GW at 900 eV": -5.036}}, {"distance_Å": 2.2, "all_electrons_eV": -5.066, "VASP_eV": {"Cr and Se at 400 eV": -5.07, "Cr_pv and Se at 400 eV": -5.023, "Cr_sv_GW and Se_sv_GW at 900 eV": -5.047}}]}, "notes_on_the_results": {"doubts": ["At 2 Å a coupled-cluster amplitude is over 0.25, so one determinant describes the pair poorly, and MP2 and CCSD(T) are less sure there."]}, "run_times": ["a free atom's levels in PySCF, in r²SCAN and then Hartree–Fock, to choose its frozen core, 2 runs (1 atoms): 7 s each on 16 vCPUs (AMD EPYC).", "all-electron runs of a free atom in PySCF: a search of its configurations in r²SCAN, and then LDA, PBE0, ωB97M-V, Hartree–Fock, MP2 and CCSD(T), 2 runs (1 atoms): 25 to 36 s each on 16 vCPUs (AMD EPYC).", "all-electron runs of the pair at each distance in PySCF: a search of its configurations in r²SCAN, and then LDA, PBE0, ωB97M-V, Hartree–Fock, MP2 and CCSD(T) (2 atoms): 3,416 s on 32 vCPUs (AMD EPYC).", "a search of the pair's configurations, in all-electron Hartree–Fock in PySCF (2 atoms): 698 s on 16 vCPUs (AMD EPYC).", "all-electron runs of a free atom in PySCF, from each high-spin filling of its s and d orbitals: r²SCAN, LDA, PBE0, ωB97M-V, Hartree–Fock, MP2 and CCSD(T) (1 atoms): 90 s on 16 vCPUs (AMD EPYC).", "all-electron r²SCAN single points without spin in PySCF, of the pair and its atoms (2 atoms): 100 s on 16 vCPUs (AMD EPYC)."]}